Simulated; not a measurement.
{"formula": "NbRu3", "space_group": "I4/mmm", "property": "relaxed structure and formation energy", "method": {"name": "r²SCAN", "program": "dft", "known_error": "On alloys and other crystals with few anions or none in our tests, it missed measured formation enthalpies by 0.05 eV per atom and volumes by 1.5% on average. Its competing phases and elements may have used any of our builds. Put on one zero, their energies agreed within 0.13 meV per atom in nine of ten, but about one magnetic run in fifty ended in another state."}, "notes": ["A learned potential took the relaxation's first steps, and DFT finished it. No distortion of lower symmetry was looked for, except any that an order of spins or orbitals brings, so the crystal may be unstable against one.", "The hull is built from a list of measured and predicted phases of these elements, in the same method. Most of those were relaxed by a learned potential and then loosely by DFT, which in a few left the potential's cell as it was.", "In our tests the cohesive energies of 22 transition metals missed by 0.4 eV per atom on average, and a compound carries its elements' errors in proportion.", "The states at the Fermi level are averaged over about 0.1 eV.", "A label such as Ru1 counts that element's sites, in the structure's order.", "The formation energy is relative to bcc Nb and hcp Ru."], "values": {"formation_energy_eV_per_atom": -0.088, "energy_above_hull_meV_per_atom": 107, "cohesive_energy_eV_per_atom": 6.42, "band_gap_eV": 0.0, "states_at_fermi_level_per_eV_per_atom": 0.95, "unenhanced_sommerfeld_coefficient_mJ_per_K2_per_mol_of_atoms": 2.23, "density_g_per_cm3": 11.3, "volume_Å3_per_atom": 14.56, "magnetic_order": "none", "dimensions_of_bonding": 3, "is_polar": false, "nearest_neighbours_Å": {"Nb–Ru": 2.73, "Ru–Ru": 2.73}, "neighbours": {"Nb": "12 Ru (4 at 2.73 and 8 at 2.75 Å) [cuboctahedron]", "Ru1": "4 Nb at 2.73 Å and 8 Ru at 2.75 Å [cuboctahedron]", "Ru2": "8 Ru (4 at 2.73 and 4 at 2.75 Å) and 4 Nb at 2.75 Å [cuboctahedron]"}, "shortest_distances_of_other_pairs_Å": {"Nb–Nb": 3.86}, "lowest_mixture_of_other_formulas": [{"formula": "Nb3Ru5", "space_group": "Pbam", "share_of_atoms": 0.667, "formation_energy_eV_per_atom": -0.292, "structure_is_from": "our own calculations"}, {"formula": "Ru", "share_of_atoms": 0.333}], "energy_above_that_mixture_meV_per_atom": 107}, "measured": ["Measured on NbRu3 (phase not stated): band gap 0 eV (a metal, no gap)."], "structure": {"cell": {"a": 3.859, "c": 7.821}, "sites": [["Nb", "2a", 0, 0, 0], ["Ru", "2b", 0, 0, 0.5], ["Ru", "4d", 0, 0.5, 0.25]], "relaxed_in": "r²SCAN", "before_relaxation": {"source": "a calculated one from the Alexandria database", "space_group": "I4/mmm", "cell": {"a": 3.894, "c": 7.879}, "sites": [["Nb", "2a", 0, 0, 0], ["Ru", "2b", 0, 0, 0.5], ["Ru", "4d", 0, 0.5, 0.25]]}}, "notes_on_the_results": {"notes": ["Another structure of this formula, one from our own calculations in space group C2/m, lies 101 meV per atom below the crystal. That structure has a formation energy of −0.189 eV per atom and 14.5 Å³ per atom, and is listed with 8 atoms in its primitive cell. On its own mesh of k-points, that structure's gap is zero in r²SCAN.", "No lower state came from starting with parallel or opposed spins. The first, coarse run had moments, which died in the relaxation."]}, "run_times": {"relaxation_and_ground_state": ["The learned potential PET-MAD, first guess at the structure, which DFT may not use (4 atoms): 12 s on 4 vCPUs (Intel Xeon).", "r²SCAN single point, 10 runs: from 4 s (4 atoms, 600 k-points, light settings) to 33 s (8 atoms, 300 k-points, spin-polarised, light settings) on 4 vCPUs (Intel Xeon), summing to 2.4 min.", "r²SCAN relaxation, 2 runs (4 atoms, 800 k-points, spin-polarised, 5 steps): 17 to 19 s each on 4 vCPUs (Intel Xeon).", "r²SCAN relaxation (4 atoms, 3,456 k-points, 5 steps): 4 s on 16 vCPUs (AMD EPYC).", "r²SCAN single point with band energies (4 atoms, 800 k-points, bands at 301 k-points): 19 s on 4 vCPUs (Intel Xeon).", "Together these used 15 vCPU-minutes."]}}